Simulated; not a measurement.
{"formula": "NaGeNbO5", "space_group": "P2_1/c", "property": "infrared spectrum", "method": {"name": "r²SCAN, from the harmonic vibrations at Γ and the Born charges", "program": "dft", "known_error": "In our tests of r²SCAN on 200 measured infrared and Raman lines of 41 crystals, half of the frequencies were within 1.6% and nine in ten within 7%, soft ones worst, but no intensity was compared with a measurement."}, "notes": ["By symmetry, the optical modes are 24Ag + 24Bg, seen in Raman spectra alone; and 23Au + 22Bu, seen in infrared spectra alone.", "Only a few kinds of bond are examined in naming a mode's motion, so it may also stretch others.", "The lines are at their harmonic, transverse frequencies. Stability away from Γ wasn't calculated. Intensities are areas, averaged over directions and for a mole of the formula as it's written. A relative one has the largest as 100, and is null where symmetry forbids the line. Brackets give the direction of the field that is absorbed. Only the main shares of the kinetic energy are given.", "The remaining notes are on the crystal's structure and ground state.", "In a wide-gap oxide of Ti, V, Nb, Ta, Mo or W, the gap in r²SCAN is typically 0 to 15% below the measured edge of absorption, by our tests."], "values": {"infrared_active_lines": 45, "strongest_line_cm-1": 650, "its_intensity_km_per_mol": 2152, "total_intensity_km_per_mol": 9170, "highest_polar_longitudinal_frequency_cm-1": 939, "lines": [{"frequency_cm-1": 70, "symmetry": "Bg", "relative_intensity": null, "raman_active": true, "kinetic_energy": "O 67%, Ge 24%"}, {"frequency_cm-1": 72, "symmetry": "Ag", "relative_intensity": null, "raman_active": true, "kinetic_energy": "Nb 42%, Na 30%, O 23%"}, {"frequency_cm-1": 90, "symmetry": "Au (∥ b)", "relative_intensity": 0, "raman_active": false, "kinetic_energy": "Na 82%"}, {"frequency_cm-1": 91, "symmetry": "Ag", "relative_intensity": null, "raman_active": true, "kinetic_energy": "Nb 46%, O 29%, Na 22%"}, {"frequency_cm-1": 102, "symmetry": "Bu (⊥ b)", "relative_intensity": 3, "raman_active": false, "kinetic_energy": "Na 78%"}, {"frequency_cm-1": 104, "symmetry": "Ag", "relative_intensity": null, "raman_active": true, "kinetic_energy": "Na 32%, O 29%, Nb 23%"}, {"frequency_cm-1": 104, "symmetry": "Bg", "relative_intensity": null, "raman_active": true, "kinetic_energy": "Na 83%"}, {"frequency_cm-1": 121, "symmetry": "Ag", "relative_intensity": null, "raman_active": true, "kinetic_energy": "Ge 38%, Nb 32%, O 19%"}, {"frequency_cm-1": 126, "symmetry": "Au (∥ b)", "relative_intensity": 0, "raman_active": false, "kinetic_energy": "O 45%, Nb 38%"}, {"frequency_cm-1": 127, "symmetry": "Bg", "relative_intensity": null, "raman_active": true, "kinetic_energy": "Nb 35%, Ge 28%, O 19%"}, {"frequency_cm-1": 130, "symmetry": "Bu (⊥ b)", "relative_intensity": 0, "raman_active": false, "kinetic_energy": "Nb 47%, O 23%, Na 18%"}, {"frequency_cm-1": 136, "symmetry": "Ag", "relative_intensity": null, "raman_active": true, "kinetic_energy": "O 46%, Ge 33%, Na 15%"}, {"frequency_cm-1": 139, "symmetry": "Bg", "relative_intensity": null, "raman_active": true, "kinetic_energy": "O 66%, Ge 28%"}, {"frequency_cm-1": 140, "symmetry": "Au (∥ b)", "relative_intensity": 0, "raman_active": false, "kinetic_energy": "O 44%, Ge 27%, Na 22%"}, {"frequency_cm-1": 144, "symmetry": "Au (∥ b)", "relative_intensity": 0, "raman_active": false, "kinetic_energy": "Na 39%, Ge 35%, O 24%"}, {"frequency_cm-1": 146, "symmetry": "Ag", "relative_intensity": null, "raman_active": true, "kinetic_energy": "O 45%, Ge 41%"}, {"frequency_cm-1": 166, "symmetry": "Bu (⊥ b)", "relative_intensity": 4, "raman_active": false, "kinetic_energy": "Na 70%"}, {"frequency_cm-1": 167, "symmetry": "Bu (⊥ b)", "relative_intensity": 6, "raman_active": false, "kinetic_energy": "O 46%, Na 23%, Nb 15%"}, {"frequency_cm-1": 169, "symmetry": "Bg", "relative_intensity": null, "raman_active": true, "kinetic_energy": "Nb 38%, Na 34%, O 19%"}, {"frequency_cm-1": 170, "symmetry": "Ag", "relative_intensity": null, "raman_active": true, "kinetic_energy": "Na 75%, O 23%"}, {"frequency_cm-1": 179, "symmetry": "Bg", "relative_intensity": null, "raman_active": true, "kinetic_energy": "Na 89%"}, {"frequency_cm-1": 182, "symmetry": "Au (∥ b)", "relative_intensity": 0, "raman_active": false, "kinetic_energy": "Na 51%, O 31%"}, {"frequency_cm-1": 191, "symmetry": "Bg", "relative_intensity": null, "raman_active": true, "kinetic_energy": "O 46%, Nb 36%, Ge 17%"}, {"frequency_cm-1": 195, "symmetry": "Bu (⊥ b)", "relative_intensity": 9, "raman_active": false, "kinetic_energy": "O 52%, Ge 20%, Na 18%"}, {"frequency_cm-1": 197, "symmetry": "Au (∥ b)", "relative_intensity": 0, "raman_active": false, "kinetic_energy": "O 41%, Na 28%, Nb 17%"}, {"frequency_cm-1": 200, "symmetry": "Ag", "relative_intensity": null, "raman_active": true, "kinetic_energy": "O 43%, Na 32%"}, {"frequency_cm-1": 207, "symmetry": "Ag", "relative_intensity": null, "raman_active": true, "kinetic_energy": "O 46%, Nb 34%, Ge 16%"}, {"frequency_cm-1": 208, "symmetry": "Bg", "relative_intensity": null, "raman_active": true, "kinetic_energy": "O 51%, Ge 35%"}, {"frequency_cm-1": 213, "symmetry": "Bu (⊥ b)", "relative_intensity": 8, "raman_active": false, "kinetic_energy": "O 42%, Ge 25%, Na 21%"}, {"frequency_cm-1": 214, "symmetry": "Bg", "relative_intensity": null, "raman_active": true, "kinetic_energy": "O 56%, Nb 22%, Ge 21%"}, {"frequency_cm-1": 221, "symmetry": "Bu (⊥ b)", "relative_intensity": 4, "raman_active": false, "kinetic_energy": "O 68%, Ge 19%"}, {"frequency_cm-1": 226, "symmetry": "Ag", "relative_intensity": null, "raman_active": true, "kinetic_energy": "Na 49%, O 34%"}, {"frequency_cm-1": 226, "symmetry": "Au (∥ b)", "relative_intensity": 0, "raman_active": false, "kinetic_energy": "O 94%"}, {"frequency_cm-1": 236, "symmetry": "Bg", "relative_intensity": null, "raman_active": true, "kinetic_energy": "Na 49%, O 34%, Nb 17%"}, {"frequency_cm-1": 236, "symmetry": "Ag", "relative_intensity": null, "raman_active": true, "kinetic_energy": "O 73%"}, {"frequency_cm-1": 237, "symmetry": "Bu (⊥ b)", "relative_intensity": 13, "raman_active": false, "kinetic_energy": "O 57%, Na 25%, Ge 16%"}, {"frequency_cm-1": 239, "symmetry": "Au (∥ b)", "relative_intensity": 15, "raman_active": false, "kinetic_energy": "O 46%, Na 29%"}, {"frequency_cm-1": 247, "symmetry": "Au (∥ b)", "relative_intensity": 3, "raman_active": false, "kinetic_energy": "O 44%, Nb 34%, Na 22%"}, {"frequency_cm-1": 258, "symmetry": "Bu (⊥ b)", "relative_intensity": 3, "raman_active": false, "kinetic_energy": "O 56%, Nb 34%"}, {"frequency_cm-1": 262, "symmetry": "Au (∥ b)", "relative_intensity": 5, "raman_active": false, "kinetic_energy": "O 59%, Ge 33%"}, {"frequency_cm-1": 265, "symmetry": "Bu (⊥ b)", "relative_intensity": 5, "raman_active": false, "kinetic_energy": "O 70%, Ge 18%"}, {"frequency_cm-1": 282, "symmetry": "Au (∥ b)", "relative_intensity": 5, "raman_active": false, "kinetic_energy": "Nb 44%, O 44%"}, {"frequency_cm-1": 283, "symmetry": "Ag", "relative_intensity": null, "raman_active": true, "kinetic_energy": "O 83%"}, {"frequency_cm-1": 291, "symmetry": "Bu (⊥ b)", "relative_intensity": 22, "raman_active": false, "kinetic_energy": "O 75%, Nb 21%"}, {"frequency_cm-1": 300, "symmetry": "Bg", "relative_intensity": null, "raman_active": true, "kinetic_energy": "O 73%, Ge 24%"}, {"frequency_cm-1": 308, "symmetry": "Ag", "relative_intensity": null, "raman_active": true, "kinetic_energy": "O 75%, Nb 17%"}, {"frequency_cm-1": 308, "symmetry": "Bg", "relative_intensity": null, "raman_active": true, "kinetic_energy": "O 77%"}, {"frequency_cm-1": 309, "symmetry": "Bu (⊥ b)", "relative_intensity": 4, "raman_active": false, "kinetic_energy": "O 91%"}, {"frequency_cm-1": 320, "symmetry": "Au (∥ b)", "relative_intensity": 1, "raman_active": false, "kinetic_energy": "O 90%"}, {"frequency_cm-1": 324, "symmetry": "Bg", "relative_intensity": null, "raman_active": true, "kinetic_energy": "O 80%"}, {"frequency_cm-1": 344, "symmetry": "Au (∥ b)", "relative_intensity": 4, "raman_active": false, "kinetic_energy": "O 80%"}, {"frequency_cm-1": 346, "symmetry": "Ag", "relative_intensity": null, "raman_active": true, "kinetic_energy": "O 96%"}, {"frequency_cm-1": 348, "symmetry": "Bu (⊥ b)", "relative_intensity": 6, "raman_active": false, "kinetic_energy": "O 88%"}, {"frequency_cm-1": 365, "symmetry": "Bg", "relative_intensity": null, "raman_active": true, "kinetic_energy": "O 72%, Nb 23%"}, {"frequency_cm-1": 371, "symmetry": "Au (∥ b)", "relative_intensity": 18, "raman_active": false, "kinetic_energy": "O 71%, Nb 24%"}, {"frequency_cm-1": 373, "symmetry": "Ag", "relative_intensity": null, "raman_active": true, "kinetic_energy": "O 89%"}, {"frequency_cm-1": 396, "symmetry": "Bg", "relative_intensity": null, "raman_active": true, "kinetic_energy": "O 71%, Nb 22%"}, {"frequency_cm-1": 403, "symmetry": "Bu (⊥ b)", "relative_intensity": 16, "raman_active": false, "kinetic_energy": "O 51%, Ge 24%, Nb 24%"}, {"frequency_cm-1": 417, "symmetry": "Bg", "relative_intensity": null, "raman_active": true, "kinetic_energy": "O 85%"}, {"frequency_cm-1": 424, "symmetry": "Au (∥ b)", "relative_intensity": 0, "raman_active": false, "kinetic_energy": "O 60%, Nb 23%, Ge 16%"}, {"frequency_cm-1": 425, "symmetry": "Ag", "relative_intensity": null, "raman_active": true, "kinetic_energy": "O 73%, Ge 22%"}, {"frequency_cm-1": 436, "symmetry": "Au (∥ b)", "relative_intensity": 11, "raman_active": false, "kinetic_energy": "O 85%"}, {"frequency_cm-1": 437, "symmetry": "Bg", "relative_intensity": null, "raman_active": true, "kinetic_energy": "O 78%, Ge 19%"}, {"frequency_cm-1": 451, "symmetry": "Bu (⊥ b)", "relative_intensity": 2, "raman_active": false, "kinetic_energy": "O 91%"}, {"frequency_cm-1": 451, "symmetry": "Ag", "relative_intensity": null, "raman_active": true, "kinetic_energy": "O 51%, Ge 27%, Nb 22%"}, {"frequency_cm-1": 458, "symmetry": "Ag", "relative_intensity": null, "raman_active": true, "kinetic_energy": "O 98%"}, {"frequency_cm-1": 471, "symmetry": "Au (∥ b)", "relative_intensity": 1, "raman_active": false, "kinetic_energy": "O 79%"}, {"frequency_cm-1": 479, "symmetry": "Bg", "relative_intensity": null, "raman_active": true, "kinetic_energy": "O 65%, Nb 24%", "motion": "stretches Nb–O"}, {"frequency_cm-1": 482, "symmetry": "Bu (⊥ b)", "relative_intensity": 9, "raman_active": false, "kinetic_energy": "O 75%, Ge 15%", "motion": "stretches Nb–O"}, {"frequency_cm-1": 483, "symmetry": "Au (∥ b)", "relative_intensity": 0, "raman_active": false, "kinetic_energy": "O 75%, Ge 20%"}, {"frequency_cm-1": 489, "symmetry": "Bu (⊥ b)", "relative_intensity": 3, "raman_active": false, "kinetic_energy": "O 81%"}, {"frequency_cm-1": 500, "symmetry": "Ag", "relative_intensity": null, "raman_active": true, "kinetic_energy": "O 73%", "motion": "stretches Nb–O"}, {"frequency_cm-1": 508, "symmetry": "Bg", "relative_intensity": null, "raman_active": true, "kinetic_energy": "O 82%"}, {"frequency_cm-1": 646, "symmetry": "Ag", "relative_intensity": null, "raman_active": true, "kinetic_energy": "O 91%", "motion": "stretches Nb–O"}, {"frequency_cm-1": 650, "symmetry": "Bu (⊥ b)", "relative_intensity": 100, "raman_active": false, "kinetic_energy": "O 92%", "motion": "stretches Nb–O"}, {"frequency_cm-1": 686, "symmetry": "Bu (⊥ b)", "relative_intensity": 46, "raman_active": false, "kinetic_energy": "O 87%", "motion": "stretches Ge–O"}, {"frequency_cm-1": 699, "symmetry": "Au (∥ b)", "relative_intensity": 60, "raman_active": false, "kinetic_energy": "O 85%", "motion": "stretches Ge–O"}, {"frequency_cm-1": 701, "symmetry": "Ag", "relative_intensity": null, "raman_active": true, "kinetic_energy": "O 86%", "motion": "stretches Ge–O"}, {"frequency_cm-1": 715, "symmetry": "Bg", "relative_intensity": null, "raman_active": true, "kinetic_energy": "O 87%", "motion": "stretches Ge–O"}, {"frequency_cm-1": 732, "symmetry": "Ag", "relative_intensity": null, "raman_active": true, "kinetic_energy": "O 89%", "motion": "stretches Ge–O"}, {"frequency_cm-1": 737, "symmetry": "Au (∥ b)", "relative_intensity": 6, "raman_active": false, "kinetic_energy": "O 88%", "motion": "stretches Ge–O"}, {"frequency_cm-1": 739, "symmetry": "Bg", "relative_intensity": null, "raman_active": true, "kinetic_energy": "O 88%", "motion": "stretches Ge–O"}, {"frequency_cm-1": 741, "symmetry": "Bu (⊥ b)", "relative_intensity": 32, "raman_active": false, "kinetic_energy": "O 89%", "motion": "stretches Ge–O"}, {"frequency_cm-1": 743, "symmetry": "Ag", "relative_intensity": null, "raman_active": true, "kinetic_energy": "O 88%", "motion": "stretches Ge–O"}, {"frequency_cm-1": 765, "symmetry": "Au (∥ b)", "relative_intensity": 0, "raman_active": false, "kinetic_energy": "O 87%", "motion": "stretches Nb–O and Ge–O"}, {"frequency_cm-1": 772, "symmetry": "Bg", "relative_intensity": null, "raman_active": true, "kinetic_energy": "O 85%", "motion": "stretches Nb–O and Ge–O"}, {"frequency_cm-1": 844, "symmetry": "Bu (⊥ b)", "relative_intensity": 0, "raman_active": false, "kinetic_energy": "O 97%", "motion": "stretches Ge–O and Nb–O"}, {"frequency_cm-1": 860, "symmetry": "Au (∥ b)", "relative_intensity": 0, "raman_active": false, "kinetic_energy": "O 96%", "motion": "stretches Nb–O and Ge–O"}, {"frequency_cm-1": 867, "symmetry": "Bg", "relative_intensity": null, "raman_active": true, "kinetic_energy": "O 94%", "motion": "stretches Nb–O and Ge–O"}, {"frequency_cm-1": 896, "symmetry": "Ag", "relative_intensity": null, "raman_active": true, "kinetic_energy": "O 100%", "motion": "stretches Ge–O and Nb–O"}, {"frequency_cm-1": 910, "symmetry": "Bu (⊥ b)", "relative_intensity": 0, "raman_active": false, "kinetic_energy": "O 91%", "motion": "stretches Ge–O and Nb–O"}, {"frequency_cm-1": 938, "symmetry": "Au (∥ b)", "relative_intensity": 0, "raman_active": false, "kinetic_energy": "O 94%", "motion": "stretches Nb–O"}, {"frequency_cm-1": 944, "symmetry": "Bg", "relative_intensity": null, "raman_active": true, "kinetic_energy": "O 93%", "motion": "stretches Nb–O"}]}, "structure": {"cell": {"a": 6.793, "b": 8.91, "c": 7.529, "beta": 115.27}, "sites": [["Na", "4e", 0.2406, 0.0813, 0.2056], ["Ge", "4e", 0.2458, 0.0634, 0.7478], ["Nb", "4e", 0.2596, 0.7389, 0.9797], ["O", "4e", 0.0459, 0.1805, 0.5816], ["O", "4e", 0.1517, 0.5494, 0.3862], ["O", "4e", 0.2533, 0.6784, 0.7475], ["O", "4e", 0.3619, 0.5467, 0.125], ["O", "4e", 0.4367, 0.189, 0.9094]], "relaxed_in": "r²SCAN", "starting_structure": "a measured one from the Crystallography Open Database"}, "ground_state": {"method": "r²SCAN", "program": "dft", "energy_above_hull_meV_per_atom": 0, "magnetic_order": "none"}, "notes_on_the_results": {"notes": ["The Born charges, as means over directions and each element's atoms, are 1.14 for Na, 3.90 for Ge, 6.55 for Nb and −2.32 for O. A line's dipole needn't follow from the mean Born charges, since their principal values run from 4.96 to 7.69 for Nb and from −5.28 to −0.99 for O."]}, "run_times": {"this_property": ["r²SCAN DFPT Γ-point phonons, permittivity and Born charges with their ground state (32 atoms, 24 k-points, further k-points of its own for the field's response): 70 s on 16 vCPUs (AMD EPYC)."]}}